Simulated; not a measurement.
{"formula": "Ba2SrFe2O6", "space_group": "I4/mmm", "property": "phonon spectrum", "method": {"name": "harmonic phonons by finite displacements in r²SCAN+U", "program": "The DFT code for the forces and phonopy 4.13 for the interpolation, with our own scripts for the force constants and sums", "known_error": "In our tests of r²SCAN on magnetic insulators, mostly with a U, the highest optical frequency at Γ, without any longitudinal shift, was typically 1% from the measured one and at worst 35% (17 crystals), and the entropy, which lacks the spins' part, up to 22% too low (4)."}, "notes": ["The force constants are from frozen waves at 5 distinct wavevectors, on a superlattice that is at least 7 Å across.", "Its magnetic state has less symmetry than its space group, as has any distortion that comes with it, which can split modes, and where it makes two kinds of one named point, the softer is listed.", "The LO–TO splitting is from Born charges and ε∞ found by perturbation theory with PBEsol+U, on the crystal as relaxed in PBEsol+U, with a U of 3.5 eV on Fe, so the longitudinal modes and the highest frequency are less sure than the rest.", "The optical frequencies at Γ are without the shift of the longitudinal modes.", "On a superlattice under 10 Å across the displacements may be off by 5% or more, since it has few of the long waves on which they rest.", "The sums over the modes are given whether or not the crystal survives to each temperature, and leave out anharmonicity, thermal expansion and the spins' part.", "An instability between the calculated wavevectors could be missed, as could a weak one to a uniform strain.", "The Debye temperature is that of a Debye spectrum with the same mean frequency, and can lie far from the usual one, which rests on the sound waves.", "The dispersion's lines are in the reciprocal axes of the conventional cell, and run from Γ up to the wave that doubles the primitive cell. A point with * is interpolated, which is least sure for the lowest branches, and can make a real mode imaginary. At ζ = 0 the longitudinal modes have their shift for that direction. On a superlattice under 10 Å across, a low mode with * can be off by half or more, as one was in our test of HfVGe. The moments make some equivalent directions unlike. Each line is only one of those, and its indices don't say which.", "Wavevectors q are in the reciprocal axes of the conventional cell.", "The remaining notes are on the crystal's structure and ground state.", "In our tests on oxides, the gap in r²SCAN with a U missed measured ones by 0.5 eV on average, and was about as often too wide as too narrow.", "r²SCAN+U can choose the wrong magnetic order, or give one to a crystal that really has none."], "values": {"has_imaginary_modes": false, "highest_frequency_cm-1": 628, "optical_frequencies_at_gamma_cm-1": [69, 69, 108, 108, 125, 153, 161, 161, 180, 180, 187, 196, 226, 250, 250, 256, 256, 277, 278, 282, 282, 283, 378, 429, 474, 474, 475, 475, 557, 583], "highest_longitudinal_frequency_at_gamma_cm-1": 611, "frequencies_at_zone_boundary_cm-1": {"q = (0, 0, 1)": [39, 39, 48, 48, 83, 83, 112, 112, 161, 161, 162, 180, 180, 209, 225, 226, 249, 250, 256, 256, 278, 278, 282, 282, 283, 435, 436, 474, 474, 475, 475, 583, 617], "q = (1/2, 0, 1/2)": [94, 95, 95, 96, 113, 126, 126, 132, 161, 173, 178, 180, 198, 204, 224, 273, 279, 279, 296, 317, 338, 347, 352, 361, 386, 412, 428, 434, 444, 482, 484, 576, 587], "q = (1/2, 1/2, 0)": [99, 102, 102, 108, 120, 124, 149, 150, 155, 183, 196, 199, 208, 213, 226, 228, 232, 266, 271, 295, 295, 320, 322, 323, 324, 329, 331, 445, 474, 495, 499, 621, 628]}, "dispersion_cm-1": {"(ζ, 0, 0)": {"ζ = 0": [0, 0, 0, 69, 69, 108, 112, 125, 153, 161, 161, 180, 185, 187, 196, 226, 250, 255, 256, 256, 277, 282, 282, 283, 378, 418, 429, 474, 474, 475, 552, 557, 583], "ζ = 1/2*": [95, 95, 95, 96, 113, 126, 126, 133, 161, 173, 178, 180, 198, 204, 224, 273, 279, 279, 296, 317, 338, 347, 352, 361, 386, 412, 428, 434, 445, 481, 485, 576, 587], "ζ = 1": [39, 39, 48, 48, 83, 83, 112, 112, 161, 161, 162, 180, 180, 209, 225, 226, 249, 250, 256, 256, 278, 278, 282, 282, 283, 435, 436, 474, 474, 475, 475, 583, 617]}, "(ζ, ζ, 0)": {"ζ = 0": [0, 0, 0, 69, 69, 108, 112, 125, 153, 161, 161, 180, 185, 187, 196, 226, 250, 255, 256, 256, 277, 282, 282, 283, 378, 418, 429, 474, 474, 475, 552, 557, 583], "ζ = 1/4*": [71, 82, 96, 101, 102, 118, 128, 136, 143, 183, 186, 189, 198, 208, 224, 237, 244, 274, 277, 287, 290, 296, 310, 340, 373, 384, 389, 408, 450, 495, 513, 581, 605], "ζ = 1/2": [99, 102, 102, 108, 120, 124, 149, 150, 155, 183, 196, 199, 208, 213, 226, 228, 232, 266, 271, 295, 295, 320, 322, 323, 324, 329, 331, 445, 474, 495, 499, 621, 628]}, "(0, 0, ζ)": {"ζ = 0": [0, 0, 0, 69, 69, 108, 108, 125, 161, 161, 172, 180, 180, 187, 226, 232, 250, 250, 256, 256, 277, 278, 282, 282, 283, 429, 435, 474, 474, 475, 475, 583, 611], "ζ = 1/2*": [22, 22, 43, 61, 61, 110, 110, 113, 161, 161, 165, 180, 180, 199, 226, 230, 250, 250, 256, 256, 278, 278, 282, 282, 283, 432, 436, 474, 474, 475, 475, 583, 614], "ζ = 1": [39, 39, 48, 48, 83, 83, 112, 112, 161, 161, 162, 180, 180, 209, 225, 226, 249, 250, 256, 256, 278, 278, 282, 282, 283, 435, 436, 474, 474, 475, 475, 583, 617]}}, "density_of_states": {"bin_width_cm-1": 40, "percent_of_modes": [0, 3, 14, 10, 10, 9, 8, 10, 9, 4, 5, 4, 5, 0, 3, 3]}, "mean_frequency_cm-1": 274, "mean_frequency_by_element_cm-1": {"Ba": 113, "Sr": 150, "Fe": 254, "O": 355}, "debye_temperature_of_the_mean_frequency_K": 526, "widest_gap_cm-1": 0, "zero_point_energy_meV_per_atom": 51.0, "vibrational_free_energy_meV_per_atom": {"50 K": 51, "100 K": 49, "200 K": 37, "298 K": 16, "600 K": -86, "1000 K": -280}, "vibrational_entropy_J_per_K_mol_atoms": {"50 K": 1.7, "100 K": 6.4, "200 K": 16.2, "298 K": 24.1, "600 K": 40.0, "1000 K": 52.4}, "isochoric_heat_capacity_J_per_K_mol_atoms": {"50 K": 3.9, "100 K": 10.3, "200 K": 17.9, "298 K": 21.1, "600 K": 23.8, "1000 K": 24.5}, "isochoric_specific_heat_at_298_K_J_per_g_K": 0.407, "mean_on_site_force_constant_N_per_m": {"Ba": 118, "Sr": 130, "Fe": 250, "O": 135}, "rms_displacement_along_one_axis_at_298_K_Å": {"Ba": 0.076, "Sr": 0.074, "Fe": 0.068, "O": 0.086}, "rms_displacement_along_one_axis_at_0_K_Å": {"Ba": 0.035, "Sr": 0.038, "Fe": 0.038, "O": 0.059}, "rms_displacement_by_axis_at_298_K_Å": {"Ba": {"c": 0.077, "perpendicular to c": 0.076}, "Sr": {"c": 0.074, "perpendicular to c": 0.074}, "Fe": {"c": 0.07, "perpendicular to c": 0.067}, "O": {"c": 0.09, "perpendicular to c": 0.083}}}, "structure": {"cell": {"a": 3.971, "c": 20.779}, "sites": [["Ba", "4e", 0, 0, 0.1789], ["Sr", "2a", 0, 0, 0], ["Fe", "4e", 0, 0, 0.4026], ["O", "4e", 0, 0, 0.3109], ["O", "8g", 0, 0.5, 0.0803]], "relaxed_in": "r²SCAN+U (U = 2.5 eV on Fe)", "starting_structure": "a calculated one from the Open Quantum Materials Database"}, "ground_state": {"method": "r²SCAN+U", "program": "dft", "energy_above_hull_meV_per_atom": 0, "magnetic_order": "antiferromagnetic"}, "notes_on_the_results": {"notes": ["The zone's boundary is listed only where a wave doubles the cell. The softest mode there has 38% of its kinetic energy on Ba, 22% on Sr, 22% on Fe and 18% on O, and moves the atoms mostly perpendicular to c.", "The spectrum has no gap wider than 6 cm⁻¹.", "The forces are those of its calculated antiferromagnetic order at 0 K."]}, "run_times": {"this_property": ["r²SCAN+U single point, 49 runs (spin-polarised): from 18 s (22 atoms, 96 k-points) to 59 s (44 atoms, 48 k-points) on 16 vCPUs, summing to 31 min.", "PBEsol+U single point (22 atoms, 32 k-points, spin-polarised): 15 s on 4 vCPUs (AMD EPYC).", "PBEsol+U single point (22 atoms, 128 k-points, spin-polarised): 11 s on 16 vCPUs (Intel Xeon).", "PBEsol+U relaxation (22 atoms, 32 k-points, spin-polarised, 5 steps): 13 s on 16 vCPUs (AMD EPYC).", "PBEsol+U single point with band energies, 2 runs (22 atoms, 128 k-points, spin-polarised): 17 s (bands at 40 k-points) and 26 s (bands at 56 k-points) on 16 vCPUs.", "PBEsol+U DFPT permittivity and Born charges with their ground state (22 atoms, 48 k-points, further k-points of its own for the field's response, spin-polarised): 44 s on 16 vCPUs (AMD EPYC).", "phonopy, phonon spectrum and thermal properties from given force constants (11 atoms): 3 s on 4 vCPUs (AMD EPYC).", "phonopy, phonon density of states from given force constants (11 atoms): 2 s on 4 vCPUs (AMD EPYC).", "phonopy, phonon dispersion from given force constants (11 atoms): 2 s on 4 vCPUs (AMD EPYC).", "Together these used 8.8 vCPU-hours."]}}